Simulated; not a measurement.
{"what": "Modifying a surface, as before an etch: added F, on bare Mo(211)", "coverage": "4 F atoms in the cell, which is 4.1 per nm², or 1/2 for each (1×1) cell of the unreconstructed face", "series": "The coverage changes, through 1, 2, 4, 6, 8, 12, 16 and 24 in the cell.", "method": "Plane-wave PAW DFT in our DFT code, with a smooth cutoff centred on 570 eV, a shifted 3×4 mesh, a dipole correction, and Gaussian smearing of 0.2 eV, extrapolated to zero. Slabs and gases were relaxed in r²SCAN+rVV10. RPBE and rev-vdW-DF2 are single points on the r²SCAN+rVV10 structures and lattice, and of those only rev-vdW-DF2 has dispersion. The cell keeps the untreated lattice, so a modified layer can be strained. Energies have no zero-point, thermal or spin–orbit terms, and none is a barrier. Each slab's energy had a search for lower electronic states, spin-polarised ones included. Each gas is the lowest of a few shapes, in each functional's own lowest spin, which needn't be the measured ground state.", "starting_surface": "Mo₆₄, over 96.8 Å². The slab was cut from the bulk crystal, with 8 atomic layers. The lowest 3 are held at the bulk's places.", "search": "Basin hopping with short anneals, on the learned potentials PET-MAD-XS and PET-MAD-S (1.6), which have no spin, tried 7,471 structures, with the added atoms on the surface, in its bonds and beneath it. The lowest structures with other added elements were also tried here, first on a learned potential. The structure shown was missed by this coverage's own search, and made from the lowest with another element in the added one's place. The surface's own atoms could move, but none was added or lost. A structure didn't count if a molecule had come off, if two like added atoms had bonded, if one lay among the held atoms, or if it stood over 6 Å above the starting top. DFT calculated 10 of them and relaxed 7, with PET-MAD-S choosing the optimiser's steps. 2 others went uncalculated, for want of time. The lowest in this cell needn't be the real surface's form, nor one that it can reach.", "known_errors": "This kind's check against measurements passed for structures, and missed for energies and levels. In r²SCAN+rVV10, 25 bond lengths of adatoms on metals, Si and Ge were off by a mean 1.3% (0.03 Å), and the commonest site was right in all 30 layers, though for I on Ni(100) the lowest structure was a rebuilt one, and not the measured overlayer. It overbound H, O, Cl and I on metals by a mean 12% of the bond to the free atom (0.41 eV in 14 cases, against a mark of 8%), and by 28% in the four with a halogen. On those 14, rev-vdW-DF2 erred by 12% and RPBE by 5%. They take the lowest calculated coverage, which can be below the measured one. In r²SCAN+rVV10, eight changes of a work function, ionisation energy or electron affinity were off by a mean 38% (0.51 eV, against a mark of 25%), and 11 of 12 measured signs were right. The largest error was 87% (2.6 eV), for O on diamond, where the search found a rebuilt layer that the real surface needn't have. Against nine measured enthalpies of reactions among main-group gases, the bare electronic energies were off by a mean 2% (0.16 eV) in r²SCAN+rVV10, 8% in RPBE, 5% in rev-vdW-DF2 and 2% in HSE06. Against four of tungsten's fluorides, which also lack spin–orbit coupling, r²SCAN+rVV10 overbound by a mean 7% (0.9 eV). Removal energies haven't been checked against measurements, and aren't etch rates. They can jump by several eV between coverages, with how well the hole heals. Of about 1,600 whose remaining atoms another calculation also reached, a fifth were over 10% lower with the rest in its lowest known form. RPBE's removal energies can be far below the others'. In one test each on Si, TiN and HfO₂, relaxing the slabs in RPBE at its own volume raised them by 1, 5 and 19% (up to 0.65 eV), which closed under a fifth of that difference. A second search, twice as hard and from another seed, ended over 0.05 eV a cell above or below the first in 3 of 78 plain overlayers, and in 33 of 76 rebuilt layers. Those 33 differed by a median 3% of the mean reaction energy (0.04 eV), and four by over 10%. On the same structures and one k-point, VASP differed from our DFT code by a mean 0.7% in both 173 reaction energies (0.01 eV) and 100 removal energies (0.03 eV).", "doubts": ["Some of these results are doubtful; see the notes after them."], "lowest_structure_in_r²SCAN+rVV10": "The added atoms lie on the surface, and break none of its back bonds.", "reaction_energies_eV (negative is downhill)": [{"reaction": "1/2 F₂(g) → F(surface)", "mean_from_the_starting_surface": {"r²SCAN+rVV10": -4.99, "RPBE": -4.42, "rev-vdW-DF2": -4.69}, "methods_on_its_sign": "they agree", "mean_from_2_to_4_in_the_cell": {"r²SCAN+rVV10": -4.98, "RPBE": -4.4, "rev-vdW-DF2": -4.67}}, {"reaction": "F(g) → F(surface)", "mean_from_the_starting_surface": {"r²SCAN+rVV10": -5.85, "RPBE": -5.4, "rev-vdW-DF2": -5.87}, "methods_on_its_sign": "they agree"}, {"reaction": "HF(g) → F(surface) + 1/2 H₂(g)", "mean_from_the_starting_surface": {"r²SCAN+rVV10": -2.18, "RPBE": -1.73, "rev-vdW-DF2": -1.98}, "methods_on_its_sign": "they agree"}], "taking_off_an_atom": {"about": "The energy to take one atom of the surface into the gas, alone or with ligands from within 5 Å. PET-MAD-S ranked up to 12 unlike atoms that have enough within that reach, mostly with only their own and the nearest others, and DFT relaxed what the easiest of those left behind. That had no further search, so each value is an upper bound on its reaction's energy in this cell. A lone atom was taken from a modified site. Bonds and moves are net changes, since a like atom can drop into the hole. Only these products were tried.", "from_this_surface": [{"leaves_as": "Mo(g)", "its_unpaired_electrons_in_r²SCAN+rVV10": 6, "energy_eV": {"r²SCAN+rVV10": 7.37, "RPBE": 6.69, "rev-vdW-DF2": 7.97}, "methods_on_the_sign": "they agree", "bonds_cut": {"Mo–Mo": 5, "Mo–F": 1}, "atoms_tried": 2, "largest_move_of_the_rest_Å": 0.45, "doubts": ["Some of these results are doubtful; see the notes after them."], "notes_on_the_results": {"doubts": ["It's magnetic in r²SCAN+rVV10 (0.9 μB over all atoms) but hardly or not at all in RPBE, so that may be r²SCAN's known excess of magnetism."]}}], "from_the_starting_surface": [{"leaves_as": "Mo(g)", "its_unpaired_electrons_in_r²SCAN+rVV10": 6, "energy_eV": {"r²SCAN+rVV10": 7.0, "RPBE": 6.47, "rev-vdW-DF2": 7.65}, "methods_on_the_sign": "they agree", "bonds_cut": {"Mo–Mo": 5}, "atoms_tried": 3, "largest_move_of_the_rest_Å": 0.06, "doubts": ["Some of these results are doubtful; see the notes after them."], "notes_on_the_results": {"doubts": ["It's magnetic in r²SCAN+rVV10 (1.6 μB over all atoms) but hardly or not at all in RPBE, so that may be r²SCAN's known excess of magnetism.", "In r²SCAN+rVV10 the program warned of: unconfirmed state.", "In RPBE the program warned of: unconfirmed state.", "In rev-vdW-DF2 the program warned of: unconfirmed state."]}}]}, "the_modified_layer": {"about": "All in r²SCAN+rVV10, as means over each group. For the surface's own atoms, two numbers are the values before and after the modification. Bonds are judged by distance. A back bond joins two of the starting surface's atoms, other than H and terminal groups, and counts as broken once it's 25% longer or another atom has gone into it. ICOHP (more negative for a stronger covalent bond, and not a bond energy) and the bond order ICOBI come from our DFT code's own, still provisional projection, and compare only between bonds of the same elements. Bader's charges are left out where their basins are in doubt. Löwdin's depend on the projection, and show only trends.", "added_atoms": [{"atoms": "4 F, bonded to 2 Mo", "height_over_those_Å": 1.55, "Bader_charge_e": -0.73, "Löwdin_charge_e": -0.51, "F–Mo": {"length_Å": 2.094, "ICOHP_eV": -2.8, "ICOBI": 0.3}}], "lowest_and_highest_added_atom_over_the_starting_top_Å": [1.61, 1.61], "mean_distance_to_the_nearest_like_added_atom_Å": {"F": 5.21}, "the_surface's_atoms": [{"atoms": "8 Mo, bonded to 1 F of the added atoms", "rise_Å": 0.07, "Bader_charge_e": [-0.16, 0.19], "change_of_Löwdin_charge_e": 0.25, "back_bonds_an_atom": {"before": 5.0, "kept": 5.0}, "kept_back_bonds": {"to": "Mo", "length_Å": [2.644, 2.672], "ICOHP_eV": [-2.58, -2.39], "ICOBI": [0.743, 0.692]}}], "broken_back_bonds_in_the_cell": 0, "the_cell's_net_and_summed_absolute_moments_μB": {"before": [0.0, 1.5], "after": [0.0, 0.6], "note": "0.6 of that last sum lies on the held atoms at the slab's back, and not in the modified layer."}}, "levels_eV": {"work_function_before_and_after": {"r²SCAN+rVV10": [4.2, 4.85], "RPBE": [3.93, 4.61], "rev-vdW-DF2": [4.35, 5.0]}, "its_change": {"r²SCAN+rVV10": 0.65, "RPBE": 0.67, "rev-vdW-DF2": 0.65}}, "other_structures": {"others_that_r²SCAN+rVV10_relaxed_to_within_0.01_to_0.2_eV_a_cell": 1}, "structure": {"about": "Relaxed in r²SCAN+rVV10, in Cartesian Å, and without its 32 deepest atoms.", "cell": [[10.891, 0.0, 0.0], [0.0, 8.893, 0.0], [0.0, 0.0, 28.0]], "added": ["F 5.01 8.89 12.39", "F 2.29 4.45 12.39", "F 7.73 4.45 12.39", "F 10.46 0.00 12.39"], "others": ["Mo 6.30 4.45 10.87", "Mo 3.57 8.89 10.87", "Mo 9.02 0.00 10.87", "Mo 0.85 4.45 10.87", "Mo 3.68 4.45 10.83", "Mo 6.40 0.00 10.83", "Mo 9.12 4.45 10.83", "Mo 0.95 0.00 10.83", "Mo 4.51 2.24 9.69", "Mo 7.24 6.69 9.69", "Mo 7.24 2.20 9.69", "Mo 9.96 6.65 9.69", "Mo 1.79 6.69 9.69", "Mo 4.51 6.65 9.69", "Mo 9.96 2.24 9.69", "Mo 1.79 2.20 9.69", "Mo 5.49 0.00 8.42", "Mo 2.77 4.45 8.42", "Mo 8.22 4.45 8.42", "Mo 0.05 8.89 8.42", "Mo 5.49 4.45 8.38", "Mo 8.21 0.00 8.38", "Mo 0.05 4.45 8.38", "Mo 2.77 0.00 8.38", "Mo 6.37 2.22 7.16", "Mo 6.37 6.67 7.16", "Mo 9.10 2.22 7.16", "Mo 0.93 2.22 7.16", "Mo 0.93 6.67 7.16", "Mo 3.65 2.22 7.16", "Mo 3.65 6.67 7.16", "Mo 9.10 6.67 7.16"]}, "notes_on_the_results": {"doubts": ["It's magnetic in r²SCAN+rVV10 (0.6 μB over all atoms) but hardly or not at all in RPBE, so that may be r²SCAN's known excess of magnetism.", "Of the starting surface: It's magnetic in r²SCAN+rVV10 (1.5 μB over all atoms) but hardly or not at all in RPBE, so that may be r²SCAN's known excess of magnetism."]}, "run_times": ["r²SCAN+rVV10 relaxation of the starting surface in our DFT code, with other functionals' single points (64 atoms): 2,673 s on 32 vCPUs (AMD EPYC).", "r²SCAN+rVV10 relaxations of a gas in our DFT code, with other functionals' single points, 5 runs (1 to 2 atoms): 29 to 1,851 s each on 8 vCPUs (AMD EPYC).", "relaxations with the treatment undone, on the learned potential PET-MAD-S (1.6): 41 s on 32 vCPUs (AMD EPYC 9755).", "r²SCAN+rVV10 relaxations of the surfaces that products leave behind, in our DFT code, with other functionals' single points, 2 runs (63 to 67 atoms): 2,198 to 14,591 s each on 32 vCPUs (AMD EPYC, AMD EPYC 9755).", "basin hopping on the learned potentials PET-MAD-XS and PET-MAD-S (1.6), 2 runs (68 atoms): 513 to 577 s each on 16 vCPUs (Intel Xeon).", "r²SCAN+rVV10 relaxations of a coverage's candidates in our DFT code, with other functionals' single points, 2 runs (68 atoms): 5,050 to 16,722 s each on 32 vCPUs (AMD EPYC 9755, Intel Xeon).", "relaxations with a learned potential, and not DFT (68 atoms): 1 s on one shared H100."]}